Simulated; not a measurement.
{"formula": "ZnSnO3", "space_group": "R-3", "property": "point defect", "of": {"defect": "Sn on Zn's site"}, "method": {"name": "HSE06 supercell at one k-point, with the atoms held where r²SCAN left them after a search in PBEsol, and corrected for its size", "program": "VASP 6.6.1, with our DFT code for the band gap and the permittivities, and pydefect 0.10.1 for the correction", "known_error": "This sort of defect wasn't checked systematically, but donors' levels deeper than 0.1 eV were 0.3 eV from measured ones on average, and anion vacancies' 0.5 eV."}, "notes": ["Charges from +2 to 0 were calculated, in a supercell of 80 atoms whose images lie 10.6 Å apart. There, at one mean-value k-point, away from Γ, VASP relaxed ten defect structures with PBEsol, and then, with r²SCAN, the best at each charge that the defect held. A relaxation stops, often at its first step in the second functional, once it is predicted to gain under 4 meV more in the first or 8 meV in the second, and that gain is counted. One that runs out of steps may have up to 50 meV left. The size correction (after Kumagai and Oba) uses a static permittivity of 11.8 to 17.7 by axis.", "Only the nearest neighbours are listed, so longer bonds may be left out.", "The remaining notes are on the crystal's structure and ground state.", "A real form can lie above another if it is made at high pressure or temperature. DFT can also misrank two forms, as r²SCAN puts rutile above anatase, and hcp Co above bcc.", "The gap of an oxide of Zn, Cd, In or tetravalent Sn in r²SCAN is often half the real one."], "caution": "Some of these results are doubtful; see the notes after them.", "values": {"host_band_gap_eV": 3.35, "stable_charges": [2, 1, 0], "further_charges_may_be_stable": true, "transition_levels": [{"charges": "+2/+1", "above_valence_band_eV": 3.29, "below_conduction_band_eV": 0.07, "kind": "shallow donor"}, {"charges": "+1/0", "above_valence_band_eV": 3.34, "below_conduction_band_eV": 0.02, "kind": "shallow donor"}]}, "structure": {"cell": {"a": 5.3, "c": 14.058}, "sites": [["Zn", "6c", 0, 0, 0.1351], ["Sn", "6c", 0, 0, 0.3503], ["O", "18f", 0.0074, 0.3061, 0.2519]], "relaxed_in": "r²SCAN", "starting_structure": "a calculated one from the Materials Project"}, "ground_state": {"method": "r²SCAN", "program": "our DFT code", "energy_above_hull_meV_per_atom": 55, "magnetic_order": "none"}, "notes_on_the_results": {"notes": ["VASP then ran HSE06 on two of the defect's structures and on the perfect cell, with the atoms held. Those are the states that were stable in r²SCAN or might become so, and the hybrid hasn't tested any other charge. The valence-band top is the perfect cell's highest level, moved by r²SCAN's step from its k-point to the true top, and the gap of 3.4 eV is HSE06's by our DFT code. These values leave out spin–orbit coupling, which hardly changes the ground state's gap.", "As the Fermi level rises through the gap, the defect's charge goes from +2 to +1, then 0. (+2/+1) is shallow: no deeper state of its electron was found, and a hydrogen-like model with a calculated band mass of 0.23 free-electron masses binds it by roughly 0.068 eV. (+1/0) is shallow: no deeper state of its electron was found, and a hydrogen-like model with a calculated band mass of 0.23 free-electron masses binds it by roughly 0.017 eV. No negative state was found to be stable in the gap.", "Counting from the valence-band top, the study from r²SCAN's energies, in the same gap, has (+2/+1) shallow, about 0.068 eV from the conduction-band bottom by a hydrogen-like model; (+1/0) shallow, about 0.017 eV from the conduction-band bottom by a hydrogen-like model.", "At a charge of +2, it has 6 O at 2.03 to 2.14 Å, where Zn had 6 O at 2.03 to 2.29 Å.", "In HSE06 some of the charge is in a band at a charge of +1, so that state is left out.", "No run was made at a negative charge, since the search stops where PBEsol shows no level of the defect's own for more electrons, so such a state isn't ruled out.", "These further numbers aren't settled. A state at a charge of +1 isn't counted, since some of the charge is in a band. If it is counted, then by HSE06's own states, at +2 and +1, (+2/+1) lies 0.40 eV inside the conduction band. The energy of so spread an electron depends on the cell. At its one k-point, the perfect crystal's lowest empty level lies 1.10 eV above the conduction-band bottom, and the electron gains up to 0.14 eV by exchange with itself.", "A shallow level's depth isn't the hybrid's own, since the model takes its mass and permittivity from the study in r²SCAN. HSE06 often makes so wide a gap too narrow, by a few tenths of an eV or, in the widest, by over 2 eV, so levels may lie further from one edge or both than is given, and one just inside the true gap may be missed.", "The remaining notes are on the crystal's structure and ground state.", "Another structure of this formula, one from the Materials Project in space group R3c, lies 23 meV per atom below the crystal."]}, "run_times": {"this_property": ["Our DFT code, r²SCAN single point (10 atoms, 98 k-points): 5 s on 4 vCPUs (AMD EPYC).", "Our DFT code, HSE06 single point with band energies (10 atoms, 98 k-points, bands at 1 k-point): 27 s on 16 vCPUs (AMD EPYC).", "Our DFT code, r²SCAN single point with band energies (10 atoms, 196 k-points, bands at 4 k-points): 8 s on 4 vCPUs (AMD EPYC).", "Our DFT code, r²SCAN DFPT Γ-point phonons, permittivity and Born charges with their ground state (10 atoms, 5×5×5 k-mesh, further k-points of its own for the field's response): 19 s on 16 vCPUs (AMD EPYC).", "pydefect, finite-size charge corrections, 12 runs: 2 to 3 s each on 4 vCPUs, summing to 28 s.", "Its runs, timed or not, include those on the perfect crystal, and the semilocal search for the defect's structures."]}}